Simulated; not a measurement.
{"formula": "C12H18Mn3N4O18", "space_group": "P-1", "property": "band gap", "method": {"name": "HSE06, without phonons or spin–orbit coupling", "program": "dft", "known_error": "In our tests on eight chalcogenides of divalent manganese, HSE06 missed the measured gap by 0.3 eV on average, and was about 1 eV too narrow in the one oxide."}, "notes": ["The least direct gap is taken within one spin.", "HSE06's band edges were sought on its k-mesh, at points where the ground state's bands lie at or near their edges, and where its own levels pointed to a narrower gap. So a place that symmetry doesn't fix is usually taken from those bands, and is only rough.", "Excitations within a partly filled d shell can absorb light far below this gap.", "Coordinates of k are in the reciprocal axes of the conventional cell.", "The remaining notes are on the crystal's structure and ground state.", "r²SCAN+U+rVV10 can choose the wrong magnetic order, or give one to a crystal that really has none."], "caution": "The crystal's structure or ground state is in some doubt; see the notes after the results.", "structure": {"cell": {"a": 7.04, "b": 9.218, "c": 9.324, "alpha": 111.84, "beta": 109.05, "gamma": 99.14}, "sites": [["N", "2i", 0.1083, 0.187, 0.267], ["N", "2i", 0.1066, 0.2727, 0.54], ["H", "2i", 0.2812, 0.6894, 0.276], ["H", "2i", 0.3191, 0.8472, 0.4427], ["H", "2i", 0.3182, 0.876, 0.9518], ["H", "2i", 0.3159, 0.5999, 0.4971], ["H", "2i", 0.3078, 0.9902, 0.6675], ["H", "2i", 0.4208, 0.0232, 0.1388], ["H", "2i", 0.4929, 0.2714, 0.9786], ["H", "2i", 0.5326, 1.057, 0.6779], ["H", "2i", 0.4614, 0.6267, 0.1141], ["Mn", "1a", 0, 0, 0], ["Mn", "2i", 0.0927, 0.2495, 0.7736], ["C", "2i", 0.0556, 0.1522, 0.3814], ["C", "2i", 0.1956, 0.3436, 0.306], ["C", "2i", 0.1972, 0.4283, 0.5776], ["C", "2i", 0.2214, 0.3727, 0.1629], ["C", "2i", 0.2462, 0.4723, 0.4637], ["C", "2i", 0.2362, 0.5567, 0.7526], ["O", "2i", 0.0505, 0.9937, 0.6638], ["O", "2i", 0.1228, 0.2509, 0.0153], ["O", "2i", 0.163, 0.5062, 0.8384], ["O", "2i", 0.2526, 0.7952, 0.3156], ["O", "2i", 0.3052, 0.979, 0.0257], ["O", "2i", 0.3385, 0.7027, 0.8001], ["O", "2i", 0.3328, 0.5107, 0.1978], ["O", "2i", 0.4264, 0.9559, 0.6493], ["O", "2i", 0.4339, 0.2807, 0.8734]], "relaxed_in": "r²SCAN+U+rVV10 (U = 1.7 eV on Mn)", "starting_structure": "a measured one from the Crystallography Open Database"}, "values": {"band_gap_eV": 2.54, "gap_type": "indirect", "valence_top_at": "zone-boundary point k = (0.5, 0, −0.5)", "conduction_bottom_at": "zone-boundary point k = (0, 0.5, 0)", "least_direct_gap_eV": 2.66, "least_direct_gap_at": "near k = (−0.31, 0.48, 0.1)", "sizes_of_the_largest_moments_within_atomic_spheres_μB": {"Mn": 4.24}}, "ground_state": {"method": "r²SCAN+U+rVV10", "program": "dft", "energy_above_hull_meV_per_atom": 115, "band_gap_eV": 1.43, "magnetic_order": "ferrimagnetic", "kind_of_order_is_decided_in_this_method": false}, "notes_on_the_results": {"notes": ["Both edges belong to the minority spin.", "The remaining notes are on the crystal's structure and ground state.", "Its volume ends 7% smaller and its cell's a ends 6% shorter than in the measured structure from which it began. The calculation leaves out thermal and zero-point expansion.", "The magnetic order is undecided, since the lowest states are too close to rank with confidence.", "The gap depends on the order: in r²SCAN+U+rVV10 and on the same k-points, another state, with opposed spins and no net moment, has a gap that is 0.09 eV wider."]}, "run_times": {"this_property": ["HSE06 single point with band energies (55 atoms, 18 k-points, bands at 8 k-points, spin-polarised): 75 s on 32 vCPUs (AMD EPYC)."]}}